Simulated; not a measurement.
{"formula": "LiBH4", "space_group": "Pnma", "property": "elastic stiffness", "method": {"name": "r²SCAN, from the stresses under strains of about 1% with the atoms relaxed, at 0 K", "program": "dft", "known_error": "In our tests of r²SCAN on semiconductors and insulators without moments, the bulk modulus was typically 6% from the measured one (167 crystals), and the shear modulus 4%, mostly too high (57)."}, "notes": ["The constants are the independent ones, in Voigt's notation, with x along a and y in the plane of a and b.", "The first three moduli are a polycrystal's, as Hill's means of Reuss's and Voigt's bounds, and they give the sound speeds and the Debye temperature. The hydrostatic bulk modulus is a single crystal's, in the limit of zero pressure. The minimum conductivity is Cahill's estimate of what vibrations alone would carry in the same solid fully disordered, at high temperature, and isn't the crystal's.", "An elastically stable crystal can still have unstable vibrations.", "The remaining notes are on the crystal's structure and ground state.", "The gap in r²SCAN is typically 20 to 30% too narrow, by our tests."], "caution": "Some of these results are doubtful; see the notes after them.", "structure": {"cell": {"a": 7.189, "b": 4.369, "c": 6.548}, "sites": [["Li", "4c", 0.1563, 0.25, 0.1138], ["B", "4c", 0.3105, 0.25, 0.4257], ["H", "4c", 0.4038, 0.25, 0.2695], ["H", "4c", 0.4105, 0.25, 0.5757], ["H", "8d", 0.2099, 0.0258, 0.4243]], "relaxed_in": "r²SCAN", "starting_structure": "a calculated one from the Materials Project"}, "values": {"bulk_modulus_GPa": 15.1, "shear_modulus_GPa": 5.0, "young_modulus_GPa": 13.6, "poisson_ratio": 0.35, "elastically_stable": true, "elastic_constants_GPa": {"C11": 15.3, "C12": 7.2, "C13": 14.9, "C22": 36.0, "C23": 13.1, "C33": 29.9, "C44": 1.2, "C55": 10.4, "C66": 6.4}, "density_g_per_cm3": 0.7, "hydrostatic_bulk_modulus_GPa": 13.4, "bulk_modulus_bounds_GPa": [13.4, 16.8], "shear_modulus_bounds_GPa": [3.4, 6.7], "universal_anisotropy_index": 5.1, "bulk_over_shear_modulus": 3.01, "young_moduli_along_x_y_z_GPa": [7.9, 30.2, 14.3], "linear_compressibilities_along_x_y_z_per_TPa": [62.2, 17.2, -5.1], "longitudinal_sound_speed_km_per_s": 5.57, "transverse_sound_speed_km_per_s": 2.67, "mean_sound_speed_km_per_s": 3.01, "debye_temperature_K": 437, "minimum_lattice_thermal_conductivity_W_per_m_K": 1.5}, "measured": ["The measured bulk modulus is 14.5 GPa (quoted by Hagemann et al., Phase Transitions, 2009).", "Crystals usually soften as they warm, so a modulus that is measured at room temperature tends to lie below the true one at 0 K.", "Measured: density 0.666 g/cm³."], "ground_state": {"method": "r²SCAN", "program": "dft", "energy_above_hull_meV_per_atom": 0, "magnetic_order": "none"}, "notes_on_the_results": {"notes": ["The crystal is so anisotropic that its polycrystal's shear modulus, and what follows from that, is only a rough guide."]}, "run_times": {"this_property": ["r²SCAN relaxation in a fixed cell for the elastic constants, 7 runs (24 atoms, 90 k-points): from 6 s (2 steps) to 19 s (4 steps) on 4 vCPUs, summing to 88 s."]}}